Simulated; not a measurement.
{"formula": "GaAlCr2O6", "space_group": "R3", "property": "effective masses", "method": {"name": "r²SCAN+U without spin–orbit coupling or phonons, as the bare bands' conductivity masses, averaged over each edge's carriers at 300 K", "program": "The DFT code and BoltzTraP2 26.3.1"}, "notes": ["A carrier's mass is the harmonic mean over directions.", "The distance to the next band is the least at one k-point, among the states within 0.1 eV of the edge.", "A density-of-states mass is that of one band with both spins which would hold as many carriers.", "The moments are held in their order, which a real crystal may have lost at 300 K. Another order, even of nearly the same energy, can halve or double a heavy mass.", "These masses can depend strongly on the U, and with the same U two codes differed by a quarter in one of our tests. Real carriers in such a crystal may hop as small polarons, which are left out.", "Coordinates of k are in the reciprocal axes of the conventional cell.", "The remaining notes are on the crystal's structure and ground state.", "In our tests on oxides, the gap in r²SCAN with a U missed measured ones by 0.5 eV on average, and was about as often too wide as too narrow.", "r²SCAN+U can choose the wrong magnetic order, or give one to a crystal that really has none."], "caution": "Some of these results are doubtful; see the notes after them.", "values": {"electron_mass_mₑ": 2.5, "electron_masses_by_direction_mₑ": {"in the ab plane": 2.2, "along c": 3.4}, "electron_density_of_states_mass_mₑ": 3.7, "effective_density_of_conduction_states_at_300_K_per_cm3": 1.8e+20, "conduction_bottom_at": "zone-boundary point k = (0, 0.5, 1)", "distance_to_the_next_conduction_band_of_its_spin_eV": 0.33, "distance_to_the_conduction_bottom_of_the_other_spin_eV": 0.77, "hole_mass_mₑ": 3.8, "hole_masses_by_direction_mₑ": {"in the ab plane": 5.9, "along c": 2.2}, "hole_density_of_states_mass_mₑ": 7.3, "effective_density_of_valence_states_at_300_K_per_cm3": 5e+20, "valence_top_at": "near k = (0.56, −0.41, 1.01)", "distance_to_the_next_valence_band_of_its_spin_eV": 0.05, "distance_to_the_valence_top_of_the_other_spin_eV": 1.37}, "structure": {"cell": {"a": 4.944, "c": 13.372}, "sites": [["Ga", "3a", 0, 0, 0], ["Al", "3a", 0, 0, 0.4953], ["Cr", "3a", 0, 0, 0.2932], ["Cr", "3a", 0, 0, 0.796], ["O", "9b", 0.0318, 0.3501, 0.5588], ["O", "9b", 0.0386, 0.6726, 0.0618]], "relaxed_in": "r²SCAN+U (U = 1 eV on Cr)", "starting_structure": "a calculated one from the Alexandria database"}, "ground_state": {"method": "r²SCAN+U", "program": "dft", "energy_above_hull_meV_per_atom": 20, "magnetic_order": "ferromagnetic"}, "notes_on_the_results": {"notes": ["The valence band comes within 0.02 eV of its top at the zone-boundary point k = (0, 0.5, 1) too."], "on_the_method": {"known_error": "We have no test on magnets or on bands as narrow as its holes', whose masses depend strongly on the functional and the U, and whose real carriers often hop as small polarons."}}, "run_times": {"this_property": ["r²SCAN+U single point with band energies, 6 runs (10 atoms, 8×8×8 k-mesh, spin-polarised): from 12 s (bands at 1 k-point) to 40 s (bands at 320 k-points) on 16 vCPUs (AMD EPYC), summing to 2.3 min.", "BoltzTraP2, band interpolation and Boltzmann transport (10 atoms, 6 bands, 644 irreducible k-points): 19 s on 4 vCPUs (Intel Xeon).", "Together these used 39 vCPU-minutes."]}}